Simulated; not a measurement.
{"property": "capture of carriers at a defect's level", "host": "β-Si₃N₄", "formula": "Si3N4", "space_group": "P6_3/m", "defect": "Ge on a site of Si next to P on a site of Si", "symbol": "Ge_Si–P_Si", "level": "(-1/-2)", "series": ["Capture at the levels of Ge_Si–P_Si in β-Si₃N₄", "Capture at the (-1/-2) level of Ge_Si in β-Si₃N₄, alone and with a neighbouring defect", "Capture at the (-1/-2) level of P_Si in β-Si₃N₄, alone and with a neighbouring defect"], "method": "Every value is calculated by DFT, and not measured, in our plane-wave PAW DFT code. Each is under its method's name: the screened hybrid HSE06; DD-r²SCAN, which is r²SCAN with a share of 1/ε∞ = 0.248 of unscreened exact exchange; the middle-range hybrid HISS; or plain r²SCAN, whose gap is too narrow. The cell has 168 sites, on r²SCAN's lattice, with one mean-value k-point and smooth cutoffs centred on 480 eV (HSE06 and HISS) and 510 eV (DD-r²SCAN and r²SCAN). Each charge's start came from a search of many sites, shapes and spins in r²SCAN and HSE06, on an earlier build. HSE06 relaxed those starts. To find two states that a downhill path joins, one charge's structure is then given the other charge and relaxed. Each method relaxed both states at those spins, and followed each along the line through the minima, with closed shells kept unpolarised. Lower electronic states were searched for at both minima's structures, and not at the other points. The points take a looser SCF tolerance than the default, which moved a test's energy by under 0.2 meV. Where the carrier leaves its orbital on the defect, the difference of the two curves is extended as a straight line. Levels have Kumagai and Oba's correction (Phys. Rev. B 89, 195205), and count from that method's own band edges. The ions beyond the cell are added, as a second vibration that a point charge displaces, to the relaxation energies, Huang–Rhys factors, light, barriers and cross-sections. Cross-sections follow Alkauskas, Yan and Van de Walle (Phys. Rev. B 90, 075202), on each method's anharmonic curves. All take HSE06's electron–phonon coupling with the bands within 26 meV of the edge, uncorrected for the cell's charge, and a point charge's Sommerfeld factor at HSE06's harmonic mean mass. That analysis is by our own code. There is no spin–orbit coupling, dispersion term, vibrational entropy or narrowing of the gap by vibrations.", "lab_check": {"result": "This kind missed most of the marks that were set before it was compared with measurements. Only its levels passed. The figures are HSE06's, mostly for Si, Ge and GaN, and no gate oxide or silicon nitride was checked.", "levels": "Passed in HSE06 and DD-r²SCAN, and missed in the other two. 55 of 57 were found, and missed by 0.13 eV on average (10% of the gap), and by up to 0.67. DD-r²SCAN's missed by 0.13, HISS's by 0.18 and r²SCAN's by 0.28. Differences within a host missed by 0.14 eV, which is 90% of their mean size, though those over 0.2 eV had the right sign in 93% of pairs. The only three in oxides (Ga₂O₃ and ZnO) were all about 0.4 eV too shallow (34 to 71% of their depth). HSE06's gaps of GaN and AlN are 8% too narrow, and the other hybrids' 5 to 16% too wide. Oxides' gaps may be further off.", "relaxation_energies": "Missed. 20 were too large by 0.17 eV on average (53% of the measured mean), as an offset and not a factor, and the other hybrids' were larger still. In GaN about 0.07 eV of that comes from how the measured ones are defined. Changes within a host were good to 28%, and those over 0.1 eV had the right sign in 96% of pairs. Ten phonon energies were 37% too low, largely as they leave out the ions beyond the cell.", "light": "Missed. All 16 energies were too low, by 0.45 eV on average (17%; DD-r²SCAN's missed by 12% and HISS's by 11%) and by up to 1.3 in ZnO, though changes over 0.2 eV within a host all had the right sign. Ten widths in GaN were within 11% on average, but their order was unreliable.", "cross_sections": "Missed badly. 30 of 44 got a value. The 16 that release under three times their relaxation energy were off by a median factor of 10, and by up to 10⁵. The other 14 were off by a median factor of about 6,000, and by up to 10¹⁰ or more, nearly all too low, as were all 7 at attractive centres.", "barriers": "Missed. The cross-sections' own had a value for only 11, which missed by 0.02 eV on average, or as much as their size. Of the 16 classical barriers on the curves, 8 were under 0.1 eV, and the rest were 0.12 to 2.3 eV. So a high barrier or a small cross-section here doesn't show that the real capture is slow."}, "known_error": "A random sample, of 69 levels of 25 defects, was repeated in HSE06 in a cell about twice as large, at one k-point. In gaps over 2 eV the levels moved by 0.3% of the gap on average, the relaxation energies by 1.5% of their mean and the barriers by 5% of theirs. In narrower gaps those were 1.3%, 7% and 27%, the last mostly in a few cases. Cross-sections typically moved under twofold, but at worst by over 10⁵ (in Ge). By the later, fuller set of those repeats, about one in nine distances between the minima, and one in seven Huang–Rhys factors, moved by 10% or more. Searching 26 crossings in all coordinates changed their barriers by about 20% of their mean, and lowered 5 by over 0.1 eV. In a small cell, VASP's HSE06 repeated 172 sums of the two relaxation energies to 0.3% of their mean in the wider gaps, and to 0.5% in the narrower. In one more it ended in another electronic state, and was 55% higher. A barrier that rests on an extended curve is rough. Searching 61 defects again, with three times the random moves, found a lower state at 7 of their 183 stable charges (4%).", "definitions": "Q is the mass-weighted distance along the straight line from the higher charge's minimum (x = 0) to the lower's (x = 1). A charge's relaxation energy is its energy at the other's structure above its own minimum. Its phonon energy is from the cell's curvature along Q about that minimum, and its Huang–Rhys factor counts the phonons in its relaxation. A barrier on the curves is the least classical energy at which the two states meet, with the carrier at its band's edge. Tunnelling or a crossing off the line can make a real activation energy far lower, and a repulsive centre's field adds to it. Marcus's is (released − λ)²/4λ, for the mean relaxation energy λ, where the two are within twofold. A capture is inverted if it releases more than the final charge's relaxation energy. Light's energies are vertical ones, between the level and that band's edge. They're given where they lie in the gap and both charges keep the carrier on the defect, and don't show that it glows. A width is at half height, for a Gaussian. It takes one vibration along the line for all those in the cell, and so is narrower than they would give wherever soft and stiff ones both take part. A cross-section is for direct capture by many phonons alone, into one final structure, and is the coefficient over √(3kT/m), with the density-of-states mass. It leaves out capture through excited or hydrogen-like states, other vibrations, Auger capture and light, so a real one can be far larger. The carrier is taken to be in its band, though many oxides trap holes by themselves. A host's atom between the sites, with an empty site beside it, has sometimes just swung aside by about 1 Å, with its bonds whole. A small v is a vacancy.", "notes_with_values_in_HSE06_unless_they_name_another_method": ["Some of these results are doubtful; see the notes after them."], "band_gap_eV": {"HSE06": 5.77, "DD-r²SCAN": 6.95, "HISS": 6.62, "r²SCAN": 4.99}, "level_above_valence_band_eV": {"HSE06": 5.43, "DD-r²SCAN": 6.05, "HISS": 6.16, "r²SCAN": 4.69}, "distance_between_the_minima_u½Å": {"HSE06": 2.71, "DD-r²SCAN": 2.71, "HISS": 2.67, "r²SCAN": 2.74}, "longest_move_of_an_atom_Å": {"HSE06": 0.34, "DD-r²SCAN": 0.34, "HISS": 0.32, "r²SCAN": 0.36}, "part_of_each_relaxation_energy_from_ions_beyond_the_cell_eV": 0.21, "states": [{"charge": -1, "net_spin_μB": 0, "structure_in_HSE06": "One P lies between the sites, with 3 N at 1.72 to 1.76 Å. One Ge lies on a 4-fold site of Si, with 4 N at 1.81 to 1.86 Å. A 4-fold site of Si is empty, 1.44 Å from the P and 2.79 Å from the Ge. Those two atoms are 3.17 Å apart.", "relaxation_energy_eV": {"HSE06": 1.52, "DD-r²SCAN": 1.62, "HISS": 1.67, "r²SCAN": 1.45}, "phonon_energy_meV": {"HSE06": 39, "DD-r²SCAN": 41, "HISS": 42, "r²SCAN": 38}, "Huang_Rhys_factor": {"HSE06": 35.0, "DD-r²SCAN": 36.0, "HISS": 36.0, "r²SCAN": 34.0}}, {"charge": -2, "net_spin_μB": 1, "structure_in_HSE06": "One P lies between the sites, with 3 N at 1.67 to 1.77 Å. One Ge lies on a 4-fold site of Si, with 4 N at 1.88 to 1.95 Å. A 4-fold site of Si is empty, 1.59 Å from the P and 2.75 Å from the Ge. Those two atoms are 3.36 Å apart.", "relaxation_is_a_rough_one_from_an_extended_curve_in": "HSE06, HISS and r²SCAN", "relaxation_energy_eV": {"HSE06": 1.18, "DD-r²SCAN": 1.25, "HISS": 1.33, "r²SCAN": 1.13}, "phonon_energy_meV": {"HSE06": 38, "DD-r²SCAN": 40, "HISS": 41, "r²SCAN": 36}, "Huang_Rhys_factor": {"HSE06": 27.0, "DD-r²SCAN": 28.0, "HISS": 29.0, "r²SCAN": 27.0}}], "electron_capture": {"reaction": "Ge_Si–P_Si(-1) + e⁻ → Ge_Si–P_Si(-2)", "centre": "repulsive", "energy_released_eV": {"HSE06": 0.34, "DD-r²SCAN": 0.9, "HISS": 0.47, "r²SCAN": 0.3}, "barrier_on_the_curves_eV": {"DD-r²SCAN": 0.04}, "Marcus's_barrier_eV": {"HSE06": 0.19, "DD-r²SCAN": 0.05, "HISS": 0.18, "r²SCAN": 0.19}, "absorbed_light_that_frees_the_carrier_eV": {"HSE06": 1.86, "DD-r²SCAN": 2.53, "HISS": 2.14, "r²SCAN": 1.75}, "direct_multiphonon_cross_section_at_300_K_cm²": {"HSE06": 1.2e-19, "DD-r²SCAN": 3.9e-17, "HISS": 2e-19, "r²SCAN": 9.7e-20}, "its_range_among_the_hybrids_in_decades": 2.5, "in_HSE06": {"coupling_eV_per_u½Å": 0.071, "coupling_taken_at": "Ge_Si–P_Si(-2)", "Sommerfeld_factor_at_300_K": 0.0019, "coefficient_at_300_K_cm³_per_s": 1.7e-12, "cross_section_cm²": {"150 K": 7.9e-22, "450 K": 1.4e-18}, "its_activation_energy_near_300_K_eV": 0.17}}, "hole_capture": {"reaction": "Ge_Si–P_Si(-2) + h⁺ → Ge_Si–P_Si(-1)", "centre": "attractive", "energy_released_eV": {"HSE06": 5.43, "DD-r²SCAN": 6.05, "HISS": 6.16, "r²SCAN": 4.69}, "barrier_rests_on_an_extended_curve_in": "HSE06 and r²SCAN", "barrier_on_the_curves_eV": {"HSE06": "over 2.5", "DD-r²SCAN": "over 2.5", "HISS": "over 2.5", "r²SCAN": "over 2.5"}, "Marcus's_barrier_eV": {"HSE06": "over 2.5", "DD-r²SCAN": "over 2.5", "HISS": "over 2.5", "r²SCAN": 2.24}, "emitted_light_eV": {"HSE06": 3.91, "DD-r²SCAN": 4.42, "HISS": 4.49, "r²SCAN": 3.24}, "its_width_at_0_K_eV": {"HSE06": 0.65, "DD-r²SCAN": 0.67, "HISS": 0.68, "r²SCAN": 0.62}, "doubts_on_the_cross_section": "In HSE06 the capture releases over three times its relaxation energy, where one vibration gives far too little, and other routes usually take over. An attractive centre often captures much faster through its hydrogen-like states.", "direct_multiphonon_cross_section_at_300_K_cm²": {"HSE06": "under 1e-24", "DD-r²SCAN": "under 1e-24", "HISS": "under 1e-24", "r²SCAN": "under 1e-24"}, "in_HSE06": {"coupling_eV_per_u½Å": 0.022, "coupling_taken_at": "Ge_Si–P_Si(-2)", "Sommerfeld_factor_at_300_K": 41.0}}, "agreement_between_methods": {"the_level_lies": {"in the gap's upper half": "HSE06, DD-r²SCAN, HISS and r²SCAN"}, "the_lower_barrier_on_the_curves_is": {"the electron's": "HSE06, DD-r²SCAN, HISS and r²SCAN"}, "the_electron's_capture_is": {"not inverted": "HSE06, DD-r²SCAN, HISS and r²SCAN"}, "the_hole's_capture_is": {"inverted": "HSE06, DD-r²SCAN, HISS and r²SCAN"}, "range_of_λ_among_the_hybrids_as_percent_of_its_mean": 11}, "atoms_in_HSE06": {"orbital_that_takes_the_carrier": "By Löwdin's projections at x = 0.5 and one k-point, which can make like atoms differ, it has 34% on Ge1 (mostly s), 13% on P1 (mostly p), 13% on N1 (mostly s) and 9% on N7 (mostly p), and 4% on the half of the atoms that is furthest from the defect.", "bonds_and_near_distances_that_change_most_Å_from_-1_to_-2": ["N1–Ge1 1.825 → 1.933", "N7–Ge1 1.860 → 1.955", "N6–Ge1 1.826 → 1.919", "N1–P1 1.741 → 1.668", "N4–Ge1 1.814 → 1.879", "N7–Si1 1.728 → 1.673"], "columns": "atom | place at x = 0, in Å from the defect's middle | move to x = 1, in Å | moments at x = 0 and 1, in μB | Bader charges likewise", "nearest_atoms": ["P1 | 0.81 0.51 -0.96 | 0.09 0.12 -0.18 | 0.00 0.08 | 2.08 2.06", "Ge1 | -0.40 -0.26 1.87 | 0.09 -0.15 -0.05 | 0.00 0.32 | 2.27 1.79", "N1 | 0.63 -0.56 0.40 | 0.16 0.26 -0.16 | 0.00 0.14 | -2.05 -2.10", "N2 | -0.59 1.52 -0.92 | 0.03 0.03 -0.04 | 0.00 0.01 | -2.30 -2.31", "N3 | 0.59 -0.55 -2.35 | 0.00 -0.02 -0.06 | 0.00 0.01 | -2.27 -2.29", "N4 | -2.06 -0.97 1.99 | -0.02 -0.02 0.04 | 0.00 0.06 | -2.15 -2.18", "N5 | -2.08 -0.98 -0.90 | 0.00 0.00 0.01 | 0.00 0.00 | -2.31 -2.31", "N6 | -0.62 1.55 1.97 | 0.00 -0.07 0.00 | 0.00 0.00 | -2.19 -2.21", "N7 | 0.47 -0.71 3.45 | 0.04 0.04 0.13 | 0.00 0.11 | -2.17 -2.21", "Si1 | -0.39 -0.26 4.88 | 0.00 0.01 0.05 | 0.00 0.03 | 3.19 3.19"]}, "curves_in_HSE06": {"columns": "x | Q in u½Å | the cell's energy in eV above its own minimum, of Ge_Si–P_Si(-1) | of Ge_Si–P_Si(-2). Brackets mark a point that the curve leaves out, as one charge's electrons are changing their state there or before it, and a dash one that wasn't obtained.", "points": ["-1.40 | -3.79 | 2.598 | –", "-1.02 | -2.77 | 1.397 | –", "-0.67 | -1.81 | 0.598 | –", "-0.32 | -0.87 | 0.140 | (1.118)", "0.00 | 0.00 | 0.000 | (0.881)", "0.25 | 0.68 | 0.084 | 0.573", "0.50 | 1.36 | 0.336 | 0.281", "0.75 | 2.04 | 0.749 | 0.075", "1.00 | 2.71 | 1.312 | 0.000", "1.35 | 3.65 | 2.309 | 0.154", "1.68 | 4.56 | 3.461 | 0.597", "2.05 | 5.56 | 4.864 | 1.378", "2.47 | 6.69 | (6.570) | 2.551"]}, "host_crystal": {"primitive_cell_Å": ["0.0000 0.0000 -2.9061", "3.8027 -6.5865 0.0000", "-7.6055 0.0000 0.0000"], "supercell_matrix": [[0, 2, 1], [0, 1, -1], [-4, -1, 0]], "nearest_image_Å": 13.2, "means_over_directions_in_r²SCAN": {"optical_permittivity": 4.02, "static_permittivity": 7.75, "mean_longitudinal_optical_phonon_meV": 130}, "masses_of_one_band_and_valley_in_HSE06": {"electron": {"density_of_states": 0.71, "harmonic_mean": 0.47}, "hole": {"density_of_states": 1.0, "harmonic_mean": 0.96}}}, "notes_on_the_results": {"notes_with_values_in_HSE06_unless_they_name_another_method": ["In Ge_Si–P_Si(-1), P has left its site.", "This Ge_Si–P_Si(-2) lies 0.05 eV above the lowest that was found at that charge. The level between the two charges' lowest states is at 5.37 eV from the valence band's edge.", "In Ge_Si–P_Si(-2), P has left its site.", "Ge_Si–P_Si(-2) is never the lowest charge (a negative U), by at least 0.36 eV: -1 and -3 are equal at 5.01 eV from the valence band's edge.", "When the lowest Ge_Si–P_Si(-2) was given a hole, it relaxed to a state 0.14 eV above the lowest Ge_Si–P_Si(-1)."]}, "run_times": ["HSE06 relaxation and search for lower electronic states in our DFT code, 4 runs (168 atoms): 18 to 24 s each on one H100.", "HSE06 in our DFT code: both charges' relaxations, the points of both curves, and the searches for lower electronic states (168 atoms): 146 s on one H100.", "HSE06 relaxation of the perfect supercell, and band edges in the primitive cell, in our DFT code (168 atoms): 27 s on one H200.", "HSE06 electron–phonon couplings with the band edges in our DFT code (168 atoms): 108 s on one H100.", "DD-r²SCAN in our DFT code: both charges' relaxations, the points of both curves, and the searches for lower electronic states (168 atoms): 244 s on one H100.", "DD-r²SCAN relaxation of the perfect supercell, and band edges in the primitive cell, in our DFT code (168 atoms): 17 s on one H200.", "HISS in our DFT code: both charges' relaxations, the points of both curves, and the searches for lower electronic states (168 atoms): 214 s on one H100.", "HISS relaxation of the perfect supercell, and band edges in the primitive cell, in our DFT code (168 atoms): 37 s on one H200.", "r²SCAN in our DFT code: both charges' relaxations, the points of both curves, and the searches for lower electronic states (168 atoms): 534 s on 32 vCPUs (AMD EPYC 9755).", "r²SCAN relaxation of the perfect supercell, and band edges in the primitive cell, in our DFT code (168 atoms): 12 s on 32 vCPUs (AMD EPYC)."]}